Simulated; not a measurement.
{"formula": "BaZn3Sn4O12", "space_group": "Im-3", "property": "point defect", "of": {"defect": "Ba on Zn's site"}, "method": {"name": "r²SCAN supercell at one k-point, searched from several starting structures in PBEsol, relaxed in VASP, given its energies by single points in our DFT code, corrected for its size, and set against HSE06's band edges", "program": "VASP 6.6.1 for the supercells' structures, with our DFT code for their energies, our DFT code for the band edges and the permittivity, and pydefect 0.10.1 for the correction", "known_error": "This sort of defect wasn't checked systematically, but donors' levels deeper than 0.1 eV were 0.4 eV from measured ones on average, and anion vacancies' 0.6 eV; formation energies were 0.5 eV off for Schottky and Frenkel pairs, nearly all in halides, and a like calculation of neutral oxygen vacancies was 0.8 eV off. All those tests but the oxygen vacancies' had VASP's energies for the supercells, and not our DFT code's. The cells weren't relaxed again in our DFT code, which would usually change the energies only slightly."}, "notes": ["An electron that might trap itself beside it wasn't sought. Only the nearest neighbours are listed, so longer bonds may be left out. HSE06 often makes so wide a gap too narrow, by a few tenths of an eV or, in the widest, by over 2 eV, so levels may lie further from one edge or both than is given, and one just inside the true gap may be missed. The edges' error also passes into the formation energies of charged states, and of those with a shallow or localised carrier.", "The remaining notes are on the crystal's structure and ground state.", "The gap of an oxide of Zn, Cd, In or tetravalent Sn in r²SCAN is often half the real one."], "caution": "Some of these results are doubtful; see the notes after them.", "structure": {"cell": {"a": 7.794}, "sites": [["Ba", "2a", 0, 0, 0], ["Zn", "6b", 0, 0.5, 0.5], ["Sn", "8c", 0.25, 0.25, 0.25], ["O", "24g", 0, 0.1814, 0.3104]], "relaxed_in": "r²SCAN", "starting_structure": "a calculated one from the Alexandria database"}, "values": {"host_band_gap_eV": 2.95, "stable_charges": [0], "transition_levels": [], "formation_energy_with_fermi_level_at_valence_band_top_eV": {"0": 2.19}, "formation_energy_with_fermi_level_in_mid_gap_eV": 2.19, "growth_for_these_energies": {"favours_the_defect": "most", "chemical_potentials_from_elements_at_0_K_eV": {"Ba": -5.61, "Zn": -2.17}, "in_equilibrium_with": ["the phases into which the crystal would decompose, in its place", "solid SnO₂ from the Materials Project", "solid ZnO from the Materials Project", "solid BaSnO₃ from the Materials Project"]}}, "ground_state": {"method": "r²SCAN", "program": "our DFT code", "energy_above_hull_meV_per_atom": 79, "magnetic_order": "none"}, "notes_on_the_results": {"notes": ["Charges from +2 to −2 were calculated, in a supercell of 80 atoms whose images lie 11.0 Å apart. There, at one mean-value k-point, away from Γ, VASP relaxed 13 defect structures with PBEsol, and then, with r²SCAN, the best at each charge that the defect held. A relaxation stops, often at its first step in the second functional, once it is predicted to gain under 4 meV more in the first or 8 meV in the second, and that gain is counted. One that runs out of steps may have up to 50 meV left. The size correction (after Kumagai and Oba) uses a static permittivity of 22.", "Aligned by the mean electrostatic potential, HSE06's valence-band top lies 0.91 eV below r²SCAN's, and its conduction-band bottom 0.16 eV above r²SCAN's, whose gap is 1.89 eV with the supercell's settings. These values leave out spin–orbit coupling, which hardly changes the ground state's gap. Unless it is said below, a deep level stays put while those edges move, so its depth changes by that edge's shift.", "The formation energies and levels are from single points in our DFT code with r²SCAN, at the same k-point, on the structures that VASP relaxed: the perfect cell's and the defect's at charges of +2 and 0, and also as the trapped hole distorts it. The elements' energies are our DFT code's too, as the chemical potentials are. The structures, the spins, the orbitals that decide which states count and the relaxation that follows a capture are VASP's. So are r²SCAN's own gap and band edges above, and the energy by which the perfect crystal traps a carrier, which therefore compares only roughly with the energies here.", "At a charge of 0, it has 8 O at 2.46 to 2.84 Å, where Zn had 8 O at 2.04 to 2.89 Å. At a charge of +1 the defect has the localised hole. It is shared by two O, which close from 4.93 to 4.78 Å and hold 42% and 29% of its orbital.", "These energies put the crystal 79 meV per atom above its competing phases of other formulas, so it is taken as level with them, which narrows the chemical potentials' range or fixes them.", "The following capture's numbers are only for information, and aren't settled, since the energy of one of its two charges isn't. At a charge of +1 the defect can capture an electron from the conduction-band bottom, which frees 2.35 eV. The atoms then move, by 2.0 amu^½ Å in mass-weighted distance, and give 0.71 eV to phonons, so the emission peaks at 1.64 eV. Of that relaxation, 0.33 eV is the correction for the cell's size, mostly for the ions' polarisation beyond it. The motion and its forces are only those within the cell. By the forces that set off that motion, the phonons' mean energy is 54 meV, and so the Huang–Rhys factor is 13. That makes the band 0.46 eV wide at half its height in the cold, and 0.52 eV at 300 K. The two states' parabolas cross 0.94 eV up, which is the classical barrier to capture without light. Any error in HSE06's gap passes into these energies.", "A hole traps itself beside it by 0.61 eV, and in the perfect crystal by 0.60 eV, both by VASP, so the defect hardly binds it, and the energy and levels at a charge of +1 aren't counted.", "These numbers aren't settled, and are only for information. With the Fermi level at the valence-band top, the formation energy came out at 2.82 eV at a charge of +2 and 1.59 eV at +1. A localised carrier's energy is from an orbital of the distorted cell without it, and moves with its band edge from r²SCAN to HSE06. Counted from the valence-band top, the runs put the level (+1/0) at 0.60 eV.", "O₂ is taken as no richer than at 1000 K and 1 bar, and all else is at 0 K. No growth is in equilibrium with so unstable a crystal. Its own atoms' chemical potentials are on average 0.08 eV higher than those that are used, and one element's may be many times that, which would shift the formation energies, but not the levels."]}, "run_times": {"this_property": ["Our DFT code, r²SCAN single point (20 atoms, 32 k-points): 7 s on 4 vCPUs (Intel Xeon).", "Our DFT code, HSE06 single point with band energies (20 atoms, 32 k-points, bands at 1 k-point): 53 s on 16 vCPUs (Intel Xeon).", "Our DFT code, r²SCAN single point with band energies (20 atoms, 5×5×5 k-mesh, bands at 4 k-points): 11 s on 4 vCPUs (Intel Xeon).", "Our DFT code, r²SCAN DFPT Γ-point phonons, permittivity and Born charges with their ground state (20 atoms, 4×4×4 k-mesh, further k-points of its own for the field's response): 71 s on 16 vCPUs (Intel Xeon).", "Our DFT code, r²SCAN DFPT Γ-point phonons with their ground state (20 atoms, 256 k-points): 1.7 min on 16 vCPUs (Intel Xeon).", "pydefect, finite-size charge corrections, 18 runs: 1 to 3 s each on 4 vCPUs (AMD EPYC), summing to 47 s.", "Our DFT code, r²SCAN single point, 4 runs (80 atoms, 1 k-point): from 58 s to 84 s on 4 vCPUs (Intel Xeon), summing to 4.9 min.", "Our DFT code, r²SCAN single point with band energies (20 atoms, 5×5×5 k-mesh, bands at 14 k-points): 37 s on 4 vCPUs (Intel Xeon).", "Its runs, timed or not, include those on the perfect crystal, and any on an element, but not those behind its hull of competing phases."]}}